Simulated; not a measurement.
{"formula": "Mg2Pd5P", "space_group": "Pbam", "property": "orbital make-up of the electronic states", "method": {"name": "r²SCAN, with Löwdin's projections of the states", "program": "our DFT code", "known_error": "In our tests on 61 crystals, our DFT code and VASP agreed within 0.05 eV on a centre and 1 point on a share nine times in ten, but another choice of orbitals often changes a share by 10 to 60% of itself, and typically moves a centre by 0.1 eV, or by 0.3 for an early metal's d and 0.7 for a metal's p."}, "notes": ["Our DFT code projects the states on free atoms' orbitals, made orthogonal by Löwdin's method, and our own script averages over energy, so counts and shares are approximate.", "A shell's centre is the mean energy of the middle 80% of its filled states, over all its element's atoms, and its marks are the means around their 10% and 90% points. Its count includes its share of the bonds, so a formally empty shell has one too.", "Energies are from the Fermi level, and states are counted down to −12 eV, or −17 for P 3p. A shell may have gaps between its marks, so its centre is a mean and needn't be a level. Weight in a distant band can pull a mark far out, and the centre too.", "Densities of states are of both spins, and are converged to about 5%, except beside narrow peaks and in dips. Those at the Fermi level are averaged over about 0.1 eV, so beside a steep edge they take in its tail.", "The rest of the states lies in shells that aren't named, such as most elements' outer s, or in no orbital, as between the atoms. Most metals' empty p shells aren't projected on, so their neighbours' counts and shares take in part of that weight."], "values": {"filled_shells": {"Pd 4d": {"electrons_per_atom": 9.4, "centre_eV": -3.42, "lower_mark_eV": -5.3, "upper_mark_eV": -1.8}, "P 3p": {"electrons_per_atom": 3.7, "centre_eV": -5.13, "lower_mark_eV": -7.0, "upper_mark_eV": -1.1}}, "states_at_the_fermi_level_per_eV_per_atom": 0.36, "mean_states_per_eV_per_atom_in_ranges_from_the_fermi_level": {"−1.5 to 0 eV": 0.36, "−0.3 to 0 eV": 0.32, "0 to 0.3 eV": 0.36, "0 to 1.5 eV": 0.33}, "shares_at_the_fermi_level_percent": {"Pd 4d": 47, "P 3p": 15, "the rest": 38}, "states_at_the_fermi_level_per_eV_per_atom_of_its_element": {"Pd 4d": 0.27, "P 3p": 0.43}}, "structure": {"cell": {"a": 5.476, "b": 10.475, "c": 4.095}, "sites": [["Mg", "4g", 0.1556, 0.1468, 0], ["Pd", "2b", 0, 0, 0.5], ["Pd", "4g", 0.178, 0.4026, 0], ["Pd", "4h", 0.0793, 0.7292, 0.5], ["P", "2d", 0, 0.5, 0.5]], "relaxed_in": "r²SCAN", "starting_structure": "a calculated one from the Alexandria database"}, "ground_state": {"method": "r²SCAN", "program": "our DFT code", "energy_above_hull_meV_per_atom": 16, "magnetic_order": "none"}, "notes_on_the_results": {"notes": ["Within 1.5 eV of the Fermi level the density of states, per eV and atom and averaged over about 0.1 eV, is highest (0.76) at the lower end of that range. Within 1.5 eV of the Fermi level it is lowest (0.18) at −0.60 eV."]}, "run_times": {"this_property": ["Our DFT code, r²SCAN single point with density of states (16 atoms, 252 k-points, 1,344-point k-mesh for the density of states): 56 s on 16 vCPUs (Intel Xeon)."]}}